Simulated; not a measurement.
{"formula": "BaCa5Te6", "space_group": "C2/m", "property": "point defect", "of": {"defect": "Ba vacancy"}, "method": {"name": "HSE06 supercell at one k-point, with the atoms held where r²SCAN+rVV10 left them after a search in PBEsol, and corrected for its size", "program": "VASP 6.6.1, with our DFT code for the band gap and the permittivities, and pydefect 0.10.1 for the correction", "known_error": "This sort of defect wasn't checked systematically, but donors' levels deeper than 0.1 eV were 0.3 eV from measured ones on average, and anion vacancies' 0.5 eV; it binds localised holes less deeply than our study in r²SCAN, by up to 2 eV in the widest gaps."}, "notes": ["Charges from +4 to −2 were calculated, in a supercell of 48 atoms whose images lie 12.1 Å apart. There, at one mean-value k-point, away from Γ, VASP relaxed 33 defect structures with PBEsol, and then, with r²SCAN+rVV10, the best at each charge that the defect held. A relaxation stops, often at its first step in the second functional, once it is predicted to gain under 4 meV more in the first or 8 meV in the second, and that gain is counted. One that runs out of steps may have up to 50 meV left. The size correction (after Kumagai and Oba) uses a static permittivity of 11.7 to 12.0 by axis.", "At a charge of 0 or above, the vacancy's holes can bond the anions around it in many ways. So further starting structures brought those anions together, or moved one towards the empty site. The most promising new structures, if any, were also relaxed in r²SCAN+rVV10, and count where it finds them clearly lower. A still lower one isn't ruled out.", "The remaining notes are on the crystal's structure and ground state.", "The gap in r²SCAN+rVV10 is typically 20 to 30% too narrow, by our tests.", "With spin–orbit coupling a gap in r²SCAN+rVV10 is usually too narrow, so it needn't be nearer the real one than the gap without."], "caution": "Some of these results are doubtful; see the notes after them.", "values": {"host_band_gap_eV": 2.26, "stable_charges": null, "transition_levels": [{"charges": "+2/-2", "above_valence_band_eV": null, "below_conduction_band_eV": null}]}, "structure": {"cell": {"a": 7.926, "b": 13.724, "c": 7.918, "beta": 109.57}, "sites": [["Ba", "2a", 0, 0, 0], ["Ca", "2d", 0, 0.5, 0.5], ["Ca", "4g", 0, 0.3323, 0], ["Ca", "4h", 0, 0.1632, 0.5], ["Te", "4i", 0.2622, 0, 0.7416], ["Te", "8j", 0.2391, 0.3257, 0.7414]], "relaxed_in": "r²SCAN+rVV10", "starting_structure": "a calculated one from the Alexandria database"}, "ground_state": {"method": "r²SCAN+rVV10", "program": "our DFT code", "energy_above_hull_meV_per_atom": 25, "magnetic_order": "none"}, "notes_on_the_results": {"notes": ["VASP then ran HSE06 on five of the defect's structures and on the perfect cell, with the atoms held. Those are the states that were stable in r²SCAN or might become so, and the hybrid hasn't tested any other charge. The valence-band top is the perfect cell's highest level, moved by r²SCAN's step from its k-point to the true top, and the gap of 2.3 eV is HSE06's by our DFT code. These values leave out spin–orbit coupling, which narrows the ground state's gap by 0.26 eV.", "As the Fermi level rises through the gap, the defect's charge seems to go from +2 to −2. (+2/−2) isn't settled: at a charge of −1, the study in r²SCAN, with self-interaction taken out, traps its hole, and the hybrid binds it less than that study does, and by under 0.6 eV if at all, on a structure from that study. Whatever that state's energy, the charges 0 and −2 cross 0.35 eV above the valence-band top and 1.91 eV below the conduction-band bottom. The charge of +2 may not be stable at all, since the state at a charge of −1 may lie lower.", "Counting from the valence-band top, the study from r²SCAN+rVV10's energies, in the same gap, has (+2/−1) unsettled at 0.30 eV; (−1/−2) at 0.49 eV. That study's energy at a charge of −1 isn't plain r²SCAN's, whose self-interaction tends to spread a carrier. The trapped hole's energy is taken from its orbital, as calculated in the same structure without that carrier. Not all of that study's levels are settled.", "At a charge of −2, its 6 nearest Te (at first 3.37 Å away) move about 0.1 Å inwards. At a charge of +2, one Te atom nearby moves 2.9 Å, into the empty site, and then has 4 Te at 3.05 to 3.12 Å.", "With self-interaction taken out, the study in r²SCAN traps a hole 0.49 eV from the valence-band top, at a charge of −1. Methods can differ by half an eV or more on such a carrier, even on one structure.", "These further numbers aren't settled. A state at a charge of −1 isn't counted, since a carrier is bound less than in r²SCAN with its self-interaction taken out. If it is counted, then by HSE06's own states, at +2, +1, 0, −1 and −2, the metastable (−1/−2) lies 0.25 eV above the valence-band top, and (+2/−2) lies 0.42 eV above the valence-band top. The energy of so spread a hole depends on the cell. At its one k-point, the perfect crystal's highest filled level lies 0.26 eV below the valence-band top, and the hole gains up to 0.08 eV by exchange with itself.", "At a charge of +2 it has in effect become Te on Ba's site beside a vacancy of Te. No barrier to that change was calculated, so a plain vacancy may persist, with other levels. Only the nearest neighbours are listed, so longer bonds may be left out."]}, "run_times": {"this_property": ["Our DFT code, r²SCAN single point, 2 runs (12 atoms): 14 s (3×3×3 k-mesh) and 36 s (96 k-points) on 4 vCPUs (AMD EPYC).", "Our DFT code, r²SCAN single point with band energies, 2 runs (12 atoms, 3×3×3 k-mesh): 14 s (bands at 52 k-points) and 16 s (bands at 80 k-points) on 16 vCPUs (AMD EPYC).", "Our DFT code, r²SCAN single point with band energies (12 atoms, 3×3×3 k-mesh, bands at 26 k-points): 26 s on 4 vCPUs (AMD EPYC).", "Our DFT code, HSE06 single point with band energies, 2 runs (12 atoms, 3×3×3 k-mesh): 2.3 min (bands at 1 k-point) and 3.0 min (bands at 3 k-points) on 16 vCPUs (Intel Xeon).", "Our DFT code, r²SCAN single point with band energies (12 atoms, 60 k-points, bands at 4 k-points): 8 s on 4 vCPUs (AMD EPYC).", "Our DFT code, r²SCAN DFPT Γ-point phonons, permittivity and Born charges with their ground state (12 atoms, 36 k-points, further k-points of its own for the field's response): 2.3 min on 16 vCPUs (Intel Xeon).", "pydefect, finite-size charge corrections, 39 runs: 1 to 4 s each on 4 vCPUs (AMD EPYC), summing to 83 s.", "Its runs, timed or not, include those on the perfect crystal, and the semilocal search for the defect's structures."]}}